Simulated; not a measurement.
{"material": "amorphous SiO₂/largely crystalline HfO₂ with an oxide layer of 50% Rb and 50% Sr, at 10.9×10¹⁴ cations/cm²", "family": "thinner and thicker dipole layers between amorphous silica and largely crystalline hafnia", "design": {"dopant": "Rb", "codopant": "Sr", "share": 50, "cations": 12}, "added_cations_1e14_per_cm2": {"Rb": 5.44, "Sr": 5.44}, "method": "Learned potentials made this structure. NEP89 quenched the two films, and PET-MAD relaxed them, and then, with every mass set to 25 u, melted the middle of the stack at 5000 K, held it at 3200 K for 4.5 ps, cooled it to 1400 K in 9 ps and then to 100 K, and relaxed it. r²SCAN in our DFT code at 500 eV (PAW, Γ point, dipole correction) then relaxed it for up to 12 steps, towards 0.12 eV/Å. Atoms tagged 0 stayed where the potentials put them, and those tagged 2 moved as one body. The undoped stacks' and crystalline oxides' values were calculated beforehand in our DFT code, with the same PAW files. A threshold shift is the vacuum step of a blank, which is the same stack with a layer of HfO₂, less this stack's. The blank's layer has as many cations as this one. What HSE06 adds to the blank is taken from a blank with eight. No cell was tested for whether bonds still join the silica to the hafnia.", "check_against_measurements": {"summary": "At these doses this method failed its check, on La, Al and Y. With 4 cations their shifts from the blank were 0.165 V off (root mean square), where predicting no shift gives 0.166, and with 12 they were 0.37 V off, against 0.29. From the stack with no layer, which wasn't the check's zero, they were 0.05 and 0.20 V off. At both doses the three came out in the measured order, and differences between them were 0.04 and 0.31 V off, against 0.26 and 0.47 for predicting none. The measured values were interpolated or scaled from other doses. The other elements, and the gap, thickness and energy, are unchecked.", "properties": {}}, "limits": "There is no silicon channel, gate metal or fixed charge, and the layer was put at the interface by hand. The potentials have no explicit long-range electrostatics. PET-MAD's energies favour large dipoles more than r²SCAN's do, so it probably exaggerates differences between layers. The slab's free faces can set its gap. The melt's height is fixed by an assumed volume for each oxide, which the added thickness mostly repeats.", "zero_of_the_shifts": "The blank only adds HfO₂ to HfO₂, which should shift nothing, yet its vacuum step lies 0.41 ± 0.05 V from that of the stack with no layer, for an unknown cause. So the zero of these shifts is unsure by about that much, and those from the blank were mostly more negative than the measured ones.", "cells": 120, "threshold_shift_V": {"mean": -2.36, "standard_error": 0.113}, "added_thickness_angstrom": {"mean": 4.044, "standard_error": 0.031}, "slab_gap_r2SCAN_plus_HSE06_opening_eV": {"mean": 3.769, "standard_error": 0.075}, "energy_per_cation_from_crystalline_oxide_eV": {"mean": -1.175, "standard_error": 0.021}, "single_cells_shifts_V": [-3.46, -3.74, -2.52, -0.68, -3.46, -0.41, -3.25, -3.27, -3.42, -1.3, -1.08, -2.31, -0.61, -2.61, -3.58, -3.48, -2.42, -1.38, -2.72, -2.29, -3.55, -2.54, -2.59, -2.03, -1.94, -2.2, -2.65, -2.47, -2.3, -2.4, -3.77, -1.82, -0.72, -3.84, -2.86, -5.03, -0.34, -1.33, -2.69, -2.24, -3.42, -3.11, -0.41, -3.17, -0.41, -2.07, -2.09, -3.14, -5.25, -1.46, -2.74, -1.81, -0.97, -4.41, -3.24, -5.71, -3.86, -0.45, -2.3, -2.99, -2.99, -2.36, -1.98, -2.65, -2.69, -2.14, -2.33, -0.65, -1.43, -1.18, -1.99, -2.33, -1.14, -3.46, -1.12, -1.19, -0.76, -3.21, -2.54, -1.63, -1.53, -1.17, -0.52, -2.75, -3.41, -3.23, -2.73, -1.8, -4.23, -2.56, -2.42, -4.16, -2.74, -4.47, -2.47, -1.29, -2.73, -1.73, -2.89, -1.23, -2.34, -3.24, 1.85, -2.93, -2.21, 0.82, -2.82, -2.66, -0.13, -1.65, -2.21, -2.65, -2.79, -2.86, -3.06, -3.06, -1.56, -6.23, -2.07, -1.3], "report": "Means over 120 cells, each ± its standard error. Learned potentials melted, quenched and relaxed them, and r²SCAN relaxed their middles further.\nLeft out: 7 because an atom of the melt reached an outer face; 1 because the gap was under 0.2 eV.\nThreshold shift from the blank: −2.36 ± 0.11 V. Single cells scatter by 1.23 V, with quartiles of −3.07, −2.45 and −1.55 V.\nThat is a dipole of −0.58 ± 0.03 D for each added cation, counted positive where the hafnia's side is positive.\nFrom the stack with no layer, the shift would be −1.94 ± 0.11 V. At this dose that zero came nearer the measurements, on the three elements that were compared.\nFormal ionic charges on the same atoms, with no electronic screening, would give −3.81 ± 0.46 V from the blank.\nIn 4 of the cells, HSE06 at fixed atoms moves the shift by −0.03 ± 0.01 V. That isn't included.\nNo measured shift was compared for Rb.\nMeasured with Sr alone, in other stacks: the most negative of five caps of unknown dose (Kirsch et al., Applied Physics Letters, 2008), whose shifts were 0.25 to 0.6 V in size (Sivasubramani et al., VLSI Symposium 2007).\nRb: effective coordination number 5.4, with Rb–O bonds of 2.90 Å. Of its oxygens, 66% also bind Si and 38% Hf. Its depths have a standard deviation of 2.5 Å.\nSr: effective coordination number 5.0, with Sr–O bonds of 2.50 Å. Of its oxygens, 43% also bind Si and 59% Hf. Its depths have a standard deviation of 2.7 Å.\nAgainst the stack with no layer, Si–O–Si bridges change by −0.8 ± 0.2 a cell, and oxygens on just one Si by +1.9 ± 0.4. Against the blank, whose HfO₂ itself opens about two bridges, they change by +1.4 ± 0.2 and −2.8 ± 0.4.\nCells with an O–O bond: 4.\nThickness added to the stack with no layer: +4.04 ± 0.03 Å. The melt was held 4.05 Å taller, by an assumed 37.2 Å³ for each added cation with its oxygen, so this thickness mostly repeats an input.\nGap of the whole slab: 3.77 ± 0.07 eV, against 5.09 in the blank. It is r²SCAN's mean of 2.84 eV, plus the 0.93 eV that HSE06 adds in 4 of the cells.\nIn r²SCAN the highest filled state lies 93% on O, with 24% in the two unmelted outer layers. In r²SCAN the lowest empty state lies 60% on O, 20% on Si, 9% on Rb, 6% on Sr, 6% on Hf, with 50% in the two unmelted outer layers. A state's shares are as our DFT code divides it among the atoms, and another division would give other shares.\nEnergy to take in a cation from Rb₂O (space group 225, relaxed in r²SCAN in VASP) and SrO (space group 225, relaxed in r²SCAN in VASP): −1.17 ± 0.02 eV. It includes what the fast quench leaves in the glass.\nThe blank's layer has as many cations as this one. What HSE06 adds to the blank is taken from a blank with eight. No cell was tested for whether bonds still join the silica to the hafnia.\nr²SCAN's root mean square force on the melted atoms was 0.42 eV/Å before it relaxed them. The largest force left in a cell has a median of 0.10 eV/Å, and is at most 2.93.", "run_times": ["melt and quench of 2 cells with the learned potential PET-MAD, 64 runs (165 atoms): 2,137 to 5,387 s each on 4 vCPUs (AMD EPYC, Intel Xeon).", "r²SCAN relaxation in our DFT code, 121 runs (165 atoms): 129 to 1,321 s each on 16 vCPUs (AMD EPYC, Intel Xeon).", "HSE06 single point in our DFT code, 4 runs (165 atoms): 450 to 978 s each on 16 vCPUs (AMD EPYC, Intel Xeon)."]}